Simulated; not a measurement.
{"formula": "Fr2NaCeBr6", "space_group": "Fm-3m", "property": "orbital make-up of the electronic states", "method": {"name": "r²SCAN+U (U = 1 eV on Ce), with Löwdin's projections of the states", "program": "dft", "known_error": "We haven't tested it with a U on an f shell, and without a U another choice of orbitals often changes a share by 10 to 60% of itself, and typically moves a centre by 0.1 eV, or by 0.3 for an early metal's d and 0.7 for a metal's p."}, "notes": ["The DFT code projects the states on free atoms' orbitals, made orthogonal by Löwdin's method, and our own script averages over energy, so counts and shares are approximate.", "A shell's centre is the mean energy of the middle 80% of its filled states, over all its element's atoms, and its marks are the means around their 10% and 90% points. Its count includes its share of the bonds, so a formally empty shell has one too.", "Energies are from the valence-band top, and states are counted down to −12 eV, or −17 for Ce 5d and Br 4p. A shell may have gaps between its marks, so its centre is a mean and needn't be a level. Weight in a distant band can pull a mark far out, and the centre too.", "The U lowers the filled states of the shell that it acts on and raises the empty ones, so these figures depend on its size.", "The shares of the highest filled and the lowest empty state are means over any states that are degenerate with them. Those within 0.3 eV can differ, since a flatter band nearby can outweigh that state.", "The rest of the states lies in shells that aren't named, such as most elements' outer s, or in no orbital, as between the atoms. Most metals' empty p shells aren't projected on, so their neighbours' counts and shares take in part of that weight.", "The d shell of Ce is wide enough to take in part of the neighbours' states, so its weight in the filled states can be too high.", "These states are calculated without spin–orbit coupling, which would split Br 4p and Ce 4f.", "The remaining notes are on the crystal's structure and ground state.", "Nearly all the compounds of Fr from which the hull is built are copies of like elements' compounds, so a missing competing phase is likelier than usual.", "In our tests on UO₂, CeO₂ and CeF₃, the gap in r²SCAN+U was about 1 to 3 eV too narrow (against the measured gaps in Chen and Kaltsoyannis, J. Phys. Chem. C 126, 11426, 2022; Lukens et al., Chemical Science, 2023; and Itoh et al., Journal of Luminescence, 2009).", "r²SCAN+U can choose the wrong magnetic order, or give one to a crystal that really has none."], "caution": "The crystal's structure or ground state is in some doubt; see the notes after the results.", "structure": {"cell": {"a": 11.59}, "sites": [["Fr", "8c", 0.25, 0.25, 0.25], ["Na", "4a", 0, 0, 0], ["Ce", "4b", 0.5, 0.5, 0.5], ["Br", "24e", 0.2501, 0, 0]], "relaxed_in": "r²SCAN+U (U = 1 eV on Ce)", "starting_structure": "a guess, made by putting other elements into another crystal's structure, with its cell estimated from like compounds, by learned potentials and a fit to DFT's volumes"}, "values": {"filled_shells": {"Ce 5d": {"electrons_per_atom": 1.7, "centre_eV": null, "lower_mark_eV": null, "upper_mark_eV": -2.4}, "Ce 4f": {"electrons_per_atom": 1.2, "centre_eV": -0.17, "lower_mark_eV": -2.0, "upper_mark_eV": 0.0}, "Br 4p": {"electrons_per_atom": 5.6, "centre_eV": -2.34, "lower_mark_eV": -3.2, "upper_mark_eV": -1.7}}, "shares_within_0.3_eV_of_the_valence_band_top_percent": {"Ce 4f": 100}, "shares_within_0.3_eV_of_the_conduction_band_bottom_percent": {"Ce 4f": 96, "Br 4p": 3, "the rest": 1}, "shares_of_the_highest_filled_state_percent": {"Ce 4f": 100}, "shares_of_the_lowest_empty_state_percent": {"Ce 4f": 97, "Br 4p": 2, "the rest": 2}, "other_spins_edge_below_the_valence_band_top_eV": 1.45, "other_spins_edge_above_the_conduction_band_bottom_eV": 0.88, "top_and_bottom_have_opposite_spins": false}, "ground_state": {"method": "r²SCAN+U", "program": "dft", "energy_above_hull_meV_per_atom": 0, "magnetic_order": "ferromagnetic", "kind_of_order_is_decided_in_this_method": false}, "notes_on_the_results": {"notes": ["Part of Ce 5d lies far down, among the s bands, which pull its lower mark down to −14.4 eV, and can pull its centre too, which comes out at −4.07 eV, so neither is given as a value.", "The remaining notes are on the crystal's structure and ground state.", "The magnetic order is undecided, since the lowest states are too close to rank with confidence. The spins lie 8.2 Å or more apart and hardly couple, so they would be paramagnetic at all but the lowest temperatures.", "The electrons with a U may settle in several states, and this is the lowest that a search found in this cell."]}, "run_times": {"this_property": ["r²SCAN+U single point with density of states (10 atoms, 4×4×4 k-mesh, 9×9×9 k-mesh for the density of states, spin-polarised): 23 s on 16 vCPUs (Intel Xeon)."]}}